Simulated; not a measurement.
{"formula": "CuP2Se", "space_group": "Pbca", "property": "spin–orbit splittings at the band edges", "method": {"name": "r²SCAN with spin–orbit coupling", "program": "dft", "known_error": "In our tests on 11 semiconductors with no atom heavier than tellurium, r²SCAN's split-off energies were typically 5% under the measured ones (in Carrier and Wei, arXiv:cond-mat/0403409), while its gaps are usually too narrow, and its spin splittings have had only one test against measurement (Sakano et al., arXiv:1205.3005)."}, "notes": ["The bands, and so the gap, were made self-consistent with spin–orbit coupling, with no atom moved.", "The crystal has an inversion, which with time reversal keeps every level twofold, so no band's spins are split.", "Coordinates of k are in the reciprocal axes of the conventional cell.", "The remaining notes are on the crystal's structure and ground state.", "r²SCAN+rVV10 puts Cu's and Ag's filled d levels too high, so such a compound's gap is typically 0.6 to 1.1 eV too narrow, and can close."], "structure": {"cell": {"a": 5.596, "b": 6.492, "c": 16.638}, "sites": [["Cu", "8c", 0.1613, 0.0742, 0.1205], ["P", "8c", 0.1975, 0.7161, 0.4072], ["P", "8c", 0.1959, 0.52, 0.996], ["Se", "8c", 0.0095, 0.7447, 0.6807]], "relaxed_in": "r²SCAN+rVV10", "starting_structure": "a calculated one from the Materials Cloud three-dimensional crystals database, as copied in the data set Massive Atomic Diversity"}, "values": {"r²SCAN_gap_without_the_coupling_eV": 0.88, "r²SCAN_gap_with_the_coupling_eV": 0.88, "valence_top_at": "near k = (0.42, 0, 0)", "conduction_bottom_at": "near k = (0.27, 0, 0)", "valence_spin_splitting_meV": 0, "valence_spin_splitting_coefficient_α_eV_Å": 0, "conduction_spin_splitting_meV": 0, "conduction_spin_splitting_coefficient_α_eV_Å": 0}, "ground_state": {"method": "r²SCAN+rVV10", "program": "dft", "energy_above_hull_meV_per_atom": 0, "magnetic_order": "none"}, "notes_on_the_results": {"notes": ["Without the coupling, neither edge is a threefold level that lies clear of the other bands, so no split-off energy is given."]}, "run_times": {"this_property": ["r²SCAN single point (32 atoms, 18 k-points): 38 s on 4 vCPUs (Intel Xeon).", "r²SCAN single point (32 atoms, 72 k-points): 14 s on 16 vCPUs (AMD EPYC).", "r²SCAN single point with band energies, 3 runs (32 atoms, 40 k-points): from 19 s (bands at 23 k-points) to 37 s (bands at 79 k-points) on 16 vCPUs (AMD EPYC), summing to 80 s.", "r²SCAN+SOC single point with band energies (32 atoms, 32 k-points, with a search for the band edges over many further k-points): 50 s on 16 vCPUs (AMD EPYC).", "Together these used 41 vCPU-minutes."]}}